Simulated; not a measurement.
{"formula": "ZnIn2S4", "space_group": "P-3m1", "property": "spin–orbit splittings at the band edges", "method": {"name": "r²SCAN with spin–orbit coupling", "program": "dft", "known_error": "In our tests on 11 semiconductors with no atom heavier than tellurium, r²SCAN's split-off energies were typically 5% under the measured ones (in Carrier and Wei, arXiv:cond-mat/0403409), while its gaps are usually too narrow, and its spin splittings have had only one test against measurement (Sakano et al., arXiv:1205.3005)."}, "notes": ["The bands, and so the gap, were made self-consistent with spin–orbit coupling, with no atom moved.", "The crystal has an inversion, which with time reversal keeps every level twofold, so no band's spins are split."], "caution": "The crystal's structure or ground state is in some doubt; see the notes after the results.", "structure": {"cell": {"a": 3.883, "c": 24.777}, "sites": [["Zn", "2d", "1/3", "2/3", 0.0421], ["In", "2c", 0, 0, 0.2316], ["In", "2d", "1/3", "2/3", 0.6068], ["S", "2d", "1/3", "2/3", 0.1836], ["S", "2d", "1/3", "2/3", 0.4388], ["S", "2d", "1/3", "2/3", 0.703], ["S", "2d", "1/3", "2/3", 0.9384]], "relaxed_in": "r²SCAN+rVV10", "starting_structure": "a calculated one from the Materials Project"}, "values": {"r²SCAN_gap_without_the_coupling_eV": 0.53, "r²SCAN_gap_with_the_coupling_eV": 0.54, "valence_top_at": "Γ", "conduction_bottom_at": "Γ", "valence_spin_splitting_meV": 0, "valence_spin_splitting_coefficient_α_eV_Å": 0, "conduction_spin_splitting_meV": 0, "conduction_spin_splitting_coefficient_α_eV_Å": 0}, "measured": ["Measured on ZnIn2S4 (phase not stated): band gap 2.4 eV.", "Measured on ZnIn2S4 (phase not stated): band gap 2.96 eV (single crystal, 80 K, cathodoluminescence).", "Measured on ZnIn2S4 (phase not stated): optical gap 2.47 eV (powder, direct Tauc plot, sample DI-120 prepared at 120 C, diffuse reflectance)."], "ground_state": {"method": "r²SCAN+rVV10", "program": "dft", "energy_above_hull_meV_per_atom": 83, "magnetic_order": "none"}, "notes_on_the_results": {"notes": ["Without the coupling, neither edge is a threefold level that lies clear of the other bands, so no split-off energy is given.", "The remaining notes are on the crystal's structure and ground state.", "The crystal's relaxation moved far from the starting structure.", "The crystal lies 83 meV per atom above another structure of this formula, one from the Materials Project in space group Fd-3m.", "At its size, the gap in r²SCAN+rVV10 is typically 20 to 40% too narrow, by our tests, and can be under half the real one."]}, "run_times": {"this_property": ["r²SCAN single point, 2 runs (14 atoms): 8 s (36 k-points) and 15 s (144 k-points) on 4 vCPUs (AMD EPYC).", "r²SCAN single point with band energies (14 atoms, 144 k-points, bands at 72 k-points): 12 s on 16 vCPUs (AMD EPYC).", "r²SCAN single point with band energies (14 atoms, 144 k-points, bands at 18 k-points): 17 s on 4 vCPUs (AMD EPYC).", "r²SCAN+SOC single point with band energies (14 atoms, 98 k-points, with a search for the band edges over many further k-points): 19 s on 16 vCPUs (AMD EPYC).", "Together these used 11 vCPU-minutes."]}}